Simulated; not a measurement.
{"formula": "Y3MgIr2PdZn2", "space_group": "Amm2", "property": "plasma frequency and Fermi velocity", "method": {"name": "r²SCAN", "program": "The DFT code and BoltzTraP2 26.3.1", "known_error": "In our tests on 28 metals, its plasma frequencies missed the measured ones by 13% in the median and were mostly too high, most of all in the magnets Fe and FeSn, at 1.7 and 2.6 times the measured."}, "notes": ["BoltzTraP2 interpolated the bands from 520 irreducible k-points. The sums over the Fermi surface are at 300 K, without spin–orbit coupling. The plasma frequency is Drude's, unscreened. All electrons are taken to have one mean free path λ, which isn't calculated. Correlations that make electrons heavier are left out."], "values": {"plasma_frequency_eV": 3.67, "rms_fermi_velocity_1e5_m_per_s": 3.99, "resistivity_times_mean_free_path_1e-16_ohm_m2": 15.6, "lowest_plasma_frequency_eV": 3.21, "highest_plasma_frequency_eV": 4.23, "resistivity_times_mean_free_path_along_best_axis_1e-16_ohm_m2": 11.7, "resistivity_times_mean_free_path_along_worst_axis_1e-16_ohm_m2": 20.7}, "structure": {"cell": {"a": 3.905, "b": 12.532, "c": 7.202}, "sites": [["Y", "2a", 0, 0, 0], ["Y", "4d", 0, 0.2128, 0.393], ["Mg", "2b", 0.5, 0, 0.3573], ["Ir", "4e", 0.5, 0.1654, 0.1004], ["Pd", "2a", 0, 0, 0.6073], ["Zn", "4e", 0.5, 0.1279, 0.7198]], "relaxed_in": "r²SCAN", "starting_structure": "a calculated one from the Open Quantum Materials Database"}, "ground_state": {"method": "r²SCAN", "program": "dft", "energy_above_hull_meV_per_atom": 0, "magnetic_order": "none"}, "notes_on_the_results": {"notes": ["The plasma frequency is 4.23 eV along a, 3.49 along c and 3.21 along b, with a root mean square of 3.67. On their own k-mesh, these sums have 0.64 states per eV and atom at the Fermi level.", "The resistivity times λ is 11.7 × 10⁻¹⁶ Ω m² along a, 17.0 along c and 20.7 along b, with a harmonic mean of 15.6."]}, "run_times": {"this_property": ["r²SCAN single point with band energies (9 atoms, 240 k-points, bands at 80 k-points): 45 s on 4 vCPUs (AMD EPYC).", "r²SCAN single point with band energies, 4 runs (9 atoms, 240 k-points): from 14 s (bands at 210 k-points) to 28 s (bands at 320 k-points) on 16 vCPUs (AMD EPYC), summing to 92 s.", "BoltzTraP2, band interpolation and Boltzmann transport, 3 runs (9 atoms, 6 bands): from 4 s (80 irreducible k-points) to 6 s (520 irreducible k-points) on 4 vCPUs (AMD EPYC), summing to 14 s.", "Together these used 28 vCPU-minutes."]}}